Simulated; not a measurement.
{"formula": "Mg2Ir2Ga", "space_group": "P4/mbm", "property": "Mössbauer parameters", "of": {"nucleus": "193Ir"}, "method": {"name": "r²SCAN", "program": "dft", "known_error": "These runs use's own PAW data, which differ from the ground state's."}, "notes": ["Spin–orbit coupling is left out, which can move the gradients at and beside Ir. In our tests it moved some heavy elements' by next to nothing, and Bi's in Bi₂Se₃ by over half.", "The line was fitted to shifts from −2.26 to +0.26 mm/s, so one outside that range may be further off."], "values": {"sites": {"Ir": {"isomer_shift_mm_per_s": 0.3, "quadrupole_splitting_mm_per_s": -1.24, "Vzz_1e21_V_per_m2": -7.45, "asymmetry": 0.69, "Vzz_axis": "at right angles to c"}}}, "structure": {"cell": {"a": 6.329, "c": 4.18}, "sites": [["Mg", "4g", 0.1647, 0.6647, 0], ["Ir", "4h", 0.36, 0.86, 0.5], ["Ga", "2b", 0, 0, 0.5]], "relaxed_in": "r²SCAN", "starting_structure": "a calculated one from the Open Quantum Materials Database"}, "ground_state": {"method": "r²SCAN", "program": "dft", "energy_above_hull_meV_per_atom": 0, "magnetic_order": "none"}, "notes_on_the_results": {"notes": ["The parameters are for atoms at rest. Velocities are for the γ ray of 73 keV. The splitting has the sign of eQVzz, for the ground level's tabulated quadrupole moment Q of +751 mb (Stone, IAEA, INDC(NDS)-0833, 2021).", "By Löwdin's projections in the DFT code, Ir's d orbitals hold 8.42 electrons, and dxy + dx²−y² − (dxz + dyz)/2 − dz² is +0.07, with z along the axis of Vzz. These counts move charge from anions to cations, so they compare only between sites with like neighbours, and to about 0.03 electron. A positive imbalance makes Vzz more positive, but uneven p orbitals, which aren't counted, often outweigh it.", "The isomer shift is against Ir metal, from the density at the nucleus by a straight line that is fitted to the measured shifts of 7 sites. So few sites make the known error itself unsure, and five of them are complex ions, which we calculated in salts of our own choice."]}, "run_times": {"this_property": ["r²SCAN single point with electric field gradients (10 atoms, 2,268 k-points): 55 s on 4 vCPUs (Intel Xeon).", "r²SCAN single point with electric field gradients on a coarser k-mesh as a check (10 atoms, 1,078 k-points): 74 s on 4 vCPUs (Intel Xeon).", "r²SCAN single point (10 atoms, 512 k-points): 40 s on 4 vCPUs (AMD EPYC).", "Together these used 11 vCPU-minutes."]}}